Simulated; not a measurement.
{"film": "amorphous In–Zn oxide (In:Zn = 2:1)", "defect": "an oxygen vacancy", "series": "Oxygen vacancies in amorphous In–Zn oxide (In:Zn = 2:1), from site to site", "method": "Plane-wave PAW DFT in our DFT code, at the one k-point (¼, ¼, ¼) and at the film's own fixed lattice. r²SCAN found the structures, with the middle of a smooth cutoff at 330 eV in the searches and then at 540 eV. HSE06, DD-PBE0 and HISS are single points at those structures, at 510 eV. DD-PBE0 has 1/ε∞ = 0.246 of exact exchange, by the film's calculated ε∞, and HISS is a double range-separated hybrid. An even number of electrons was relaxed without spin, and then tested for a lower magnetic state in r²SCAN, but in the hybrids only at saddles with a narrow gap. \"HSE06, relaxed\" is no single point, but has each structure converged again in HSE06. At each charge DFT relaxed starting structures about the site, and for a full shell that stayed there a learned potential proposed more. The lowest form at the site was taken, which needn't be the lowest in the cell. Where hops were searched, it then settled, step by step, into any lower minimum that it reaches with its electrons kept, either over less than 0.2 eV or, if that minimum is no hop away, by a way no higher than its lowest hop. Values are for the settled form unless they say otherwise. A vacancy lies at that O site of the perfect film which is left over when all O are matched to those by the least movement, so it can move while trapped electrons stay on some of the same metals. An ionised one often settles at another site, and its main level then includes that move. Annealing, which wasn't done, would let an ionised one find lower sites and the glass close up further about it, and so raise its levels. A formation energy has the Fermi level at the conduction edge, counts O from ½O₂ and H from ½H₂ at rest, and has Kumagai and Oba's correction for a charge's images. A level (q/q′) is the Fermi level at which those charges tie. Levels are counted from the same method's conduction edge in the perfect cell, with its atoms at rest, so a negative one is in the gap and a positive one in the band. That edge is at Γ, from a 2×2×2 mesh. Electrons that spread over more than a quarter of the atoms are the band's, and give no value. Atoms' shares and charges, lengths and harmonic wavenumbers are r²SCAN's. A free energy adds the ideal gas and three modes for each atom that comes or goes, and no other change in the film's vibrations or edges. To see whether the glass itself had relaxed, each full shell's form was undone, with any missing O put back in the best of up to 25 holes. A form one hop away wasn't, and may include such a gain. It's the end of one of the lowest few hops, and others may end lower. In, Ga and Zn count as bonded to O within 2.65, 2.35 and 2.5 Å, and to H within 2.45, 2.2 and 2.25. A bond to O is broken or made if it passes that by 0.15 Å on both sides. Coordinates are in Å from the O, the vacant site, the H or the middle of two H.", "film's_making": "The film is modelled by 8 cubic, periodic and stoichiometric cells of 168 atoms, with no surface and no hydrogen of their own. A learned potential cooled each from a melt, at 30 K/ps from 1,900 to 700 K, at no pressure. Most compositions were cooled more slowly, but those like this one then tend to crystallise. r²SCAN relaxed the cells to zero pressure, though a cube keeps a shear stress of about 1 GPa, and aged them: it put a vacancy (neutral, and +2) or a proton at each O, or a hydride beside each metal atom, relaxed, undid that and relaxed again, and kept any form that was over 0.04 eV lower with no O–O or metal–metal bond. A wider search can still find lower ones. A sputtered or ALD film isn't made so, and its structure may differ.", "known_errors": "At 34 sites r²SCAN's search was repeated with twice the effort and another seed. Of their 60 forms, 49 kept their energy within 0.05 eV. Seven came out lower, by up to 0.4 eV (about 30% of r²SCAN's gap), and four higher, by up to 0.75. Forms in five compositions were relaxed again in cells eight times as large, in r²SCAN at the lower cutoff and with no new search. Some bare vacancies then gave their electrons to the band, and fell by 0.4 to 1.5 eV (30% of r²SCAN's gap or more), so the small cell can hold forms that a film wouldn't. They were all three neutral ones whose filled level lay within 0.3 eV of the conduction edge, three of 13 from there to 0.7, and seven of nine at +1 within 0.6, but none of 13 deeper forms. With electrons kept at the defect, 39 levels moved by 0.05 eV (root mean square; 4% of that gap), and 81 formation energies by 0.06, but 20 others, in which more than five atoms move over 0.5 Å, by 0.18 (15%). At the same structures, 16 r²SCAN levels differed in VASP by 0.04 eV, and 40 formation energies by 0.07 (root mean squares; 3 and 5% of the gap). From each method's conduction edge, 29 levels lay on average 0.57 eV higher in r²SCAN than in the RPA with G₀W₀'s edge, and 0.40 higher in HSE06 (19 and 14% of G₀W₀'s gap). DD-PBE0's and HISS's differed from the RPA's by 2 and 5% of it (root mean squares), though their gaps are 17% wider. Where the ionised vacancy barely stays at its site, how far it settles depends on the search. ", "lab_check": "We found no measured thermodynamic level or formation energy of this defect in an amorphous film, so those and their trends with composition are unchecked. In crystalline ZnO, each method makes the vacancy deep, with no stable +1 charge, as is observed. Its filled level's depth there was 32% (1.0 eV) less than its absorption peak's energy in HSE06, which misses our bar of 0.8 eV, and 9 to 11% less in DD-PBE0 and HISS. With no bar set, 53 neutral vacancies' filled levels in amorphous InGaZnO₄ were compared with the mean optical depths of states in two sorts of transistor, which were put down to vacancies only by comparison with DFT. On average HSE06's were 17 and 31% too shallow, DD-PBE0's 36 and 13% too deep, and HISS's within 15%. HSE06's gap of amorphous InGaZnO₄ is 21% under measured ones, and DD-PBE0's and HISS's are 8 to 9% over.", "cell": {"atoms": "In48 Zn24 O96", "side_Å": 13.02, "film's_density_g/cm³": 6.48}, "site": "cell 4, site 82 (In2Zn2), an O that was chosen at random, apart from its cell's others", "that_O_in_the_perfect_film": {"its_metals_(and_how_many_O_each_has)": "Zn at 2.07 Å (4 O), Zn at 2.10 Å (5 O), In at 2.17 Å (6 O), In at 2.32 Å (6 O)", "Bader_charge_e": -1.29, "electron's_potential_energy_over_the_mean_at_O_eV": 0.24, "atoms_within_3.5_Å_xyz": "O 0.00 0.00 0.00; Zn 0.10 1.36 1.57; Zn -0.43 1.62 -1.26; In 2.10 -0.54 -0.07; In -1.65 -1.04 1.26; O 0.31 2.75 0.20; O -1.85 1.00 1.94; In -1.56 -1.68 -1.83; O 2.08 -0.30 2.10; O -1.41 -2.70 -0.02; O -1.70 0.24 -2.54; O 1.59 -2.70 -0.47; O 1.07 1.64 -2.68; O -0.32 -2.05 2.73; O 3.12 1.45 -0.60"}, "cell's_gap_eV": {"r²SCAN": 0.88, "HSE06": 1.9, "DD-PBE0": 2.55, "HISS": 2.79, "HSE06, relaxed": 1.97}, "calculated_static_permittivity_in_the_correction": 14.2, "charges": [{"charge": "+2", "starting_structures": "27, of which 1 went to another place or bonding", "has_settled_at_another_O_site": {"its_metals_(and_how_many_O_each_has)": "In at 2.09 Å (4 O), In at 2.10 Å (5 O), In at 2.11 Å (6 O)", "Bader_charge_e": -1.25, "electron's_potential_energy_over_the_mean_at_O_eV": 0.21}, "from_the_chosen_site_Å": 3.05, "film's_change": {"furthest_move": "O by 2.67 Å", "move_over_0.5_Å": "13 O, 2 Zn and 4 In", "bonds_broken": "6 In–O and 3 Zn–O", "bonds_made": "7 In–O and 4 Zn–O"}, "atoms_within_3.5_Å_xyz": "O -1.53 1.02 -0.46; O 0.25 -1.44 -1.33; O 0.71 0.06 1.86; In 1.50 -1.29 0.33; In -0.29 1.74 1.03; In -0.06 0.98 -2.02; O 1.17 2.34 -0.51; O 3.01 0.04 -0.45; In -1.81 -2.07 -1.94; O -2.78 -1.93 -0.07; In -3.40 0.16 -0.10", "formation_energy_eV": {"r²SCAN": 1.67, "HSE06": 1.91, "DD-PBE0": 2.49, "HISS": 3.11, "HSE06, relaxed": 2.01}, "of_which_the_images'_correction_in_r²SCAN_eV": 0.23, "formation_energy_at_the_chosen_site,_before_it_settles_eV": {"r²SCAN": 2.16, "HSE06": 2.1, "DD-PBE0": 2.69, "HISS": 2.97, "HSE06, relaxed": 2.18}}, {"charge": "+1", "starting_structures": "1, of which 1 gave electrons to the conduction band", "no_form": "r²SCAN found none here, and the hybrids weren't tried."}, {"charge": "0", "starting_structures": "63, of which 59 gave electrons to the conduction band and 4 went to another place or bonding", "no_form": "r²SCAN found none here, and the hybrids weren't tried."}], "level_(+2/0)_from_the_conduction_edge_eV": "None was found: in r²SCAN no starting structure held further electrons at the defect while that stayed at its site, so there it's a shallow donor.", "note_on_the_runs": "A run of rough relaxations has up to four, with the time of all and the steps of the longest.", "run_times": ["rough r²SCAN relaxations of a search, in our DFT code, 26 runs (167 to 168 atoms): 55 to 1,834 s each on 4 vCPUs (AMD EPYC, Intel Xeon).", "relaxations with a learned potential, and not DFT (167 atoms): 7 s on one shared H100.", "rough r²SCAN relaxations of a search, in our DFT code, 8 runs (167 to 168 atoms): 57 to 461 s each on 8 vCPUs (AMD EPYC).", "r²SCAN relaxation and single point, in our DFT code, 4 runs (167 to 168 atoms): 150 to 194 s each on 8 vCPUs (AMD EPYC).", "single points in HSE06, DD-PBE0, HISS, with the search for lower states, in our DFT code, 2 runs (167 to 168 atoms): 37 to 42 s each on one H200.", "HSE06 relaxation and single point, in our DFT code, 3 runs (167 to 168 atoms): 19 to 23 s each on one H200.", "single points in HSE06, DD-PBE0, HISS, with the search for lower states, in our DFT code (167 atoms): 43 s on one H100.", "the molecule O₂ in each method, in our DFT code (2 atoms): 246 s on 8 vCPUs (AMD EPYC).", "r²SCAN force constants by finite differences, in our DFT code (168 atoms): 160 s on 8 vCPUs (AMD EPYC).", "single points in r²SCAN, HSE06, DD-PBE0, HISS, with the search for lower states, in our DFT code (168 atoms): 123 s on one H200.", "single points in HSE06, with the search for lower states, in our DFT code (168 atoms): 38 s on one H200."]}